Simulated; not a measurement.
{"formula": "Sc3Zn3O", "space_group": "Fd-3m", "property": "optical response and colour of a metal", "method": {"name": "r²SCAN", "program": "dft", "known_error": "In our tests on 21 metals, its reflectance near 633 nm missed the measured one by 4 percentage points in the median, but by 19 to 28 in copper, TiN and AuAl₂, and in an earlier test by 38 in VN."}, "notes": ["The spectrum is that of independent particles, without local fields or spin–orbit coupling. The free electrons' damping isn't calculated, but taken as 0.1 eV. The transitions between bands are smeared by 0.1 eV, and their lifetimes, which would smooth peaks and dips, are left out.", "A reflectance is a flat surface's at normal incidence, and the colour is that of its mirror reflection in daylight. They and ε are means over polarisations. The film is free-standing and has that mean ε, and the sunlight is AM1.5G. The sphere is far smaller than the wavelength, and a value for a range is a mean over photon energy. The dip is the lowest clear local minimum from 390 to 750 nm, and its place is only rough.", "The lowest plasmon is taken as the first energy at which ε₁ rises through zero with an ε₂ under 2, or under 5 if that zero is sharp. The strongest peak of energy loss can lie far higher. Over 8 eV ε₁ often grazes zero, so the plasmon can be many eV wide, and another zero could have counted. Its energy hasn't been tested against measurement."], "structure": {"origin_choice": 2, "cell": {"a": 11.955}, "sites": [["Sc", "48f", 0.4367, 0.125, 0.125], ["Zn", "16c", 0, 0, 0], ["Zn", "32e", 0.2061, 0.2061, 0.2061], ["O", "16d", 0.5, 0.5, 0.5]], "relaxed_in": "r²SCAN", "starting_structure": "a calculated one from the Alexandria database"}, "values": {"unscreened_plasma_energy_of_free_electrons_eV": 1.67, "lowest_plasmon_eV": 13.19, "interband_onset_eV": null, "reflectance_percent": {"450 nm": 44, "550 nm": 48, "633 nm": 56, "650 nm": 58}, "permittivity_at_633_nm": {"ε1": -4.6, "ε2": 16}, "dip_in_reflectance": {"wavelength_nm": 410, "reflectance_percent": 36}, "interband_ε2": {"0.5 eV": 50, "0.75 eV": 37, "1 eV": 30, "1.25 eV": 34, "1.5 eV": 32, "2 eV": 15, "3 eV": 8.8, "5 eV": 9.7}, "plasmonic_quality_−ε1/ε2_at_633_nm": 0.29, "colour_CIELAB": {"L*": 75, "a*": 5, "b*": 7, "C*": 9}, "sunlight_absorbed_by_an_opaque_piece_percent": 46, "daylight_through_a_10_nm_film_percent": 35, "absorption_of_a_small_sphere_in_water_um2_per_um3": {"400 to 700 nm": 20, "700 to 1350 nm": 4.6}, "mean_interband_ε2_from_800_to_2500_nm": 35}, "ground_state": {"method": "r²SCAN", "program": "dft", "energy_above_hull_meV_per_atom": 0, "magnetic_order": "none"}, "notes_on_the_results": {"notes": ["The mean ε₁ first rises through zero at 0.30 eV, but with an ε₂ of 65 that is too damped to count as a plasmon. The lowest zero that is sharp, or has little loss, is the plasmon at 13.19 eV.", "Up to 8 eV, the mean ε₂ of the transitions between bands has local peaks of 39 at 1.4 eV and 12 at 3.4 eV. It is already over 1 at 0.3 eV, the lowest energy that is looked at, so no onset is given. A clear window, in which it stays under 1 just above the plasmon, is looked for only where the plasmon lies under 5 eV.", "Between 0.5 and 5 eV, a small sphere of it in water absorbs with its most prominent peak at 2.88 eV, where its cross-section for each volume is 28 μm² per μm³ and ε is 0.66 + 9.3i. By 5 eV that cross-section has risen further, to 53. The sphere's plasmon needs ε₁ near −3.5 and a small ε₂."]}, "run_times": {"this_property": ["r²SCAN single point with independent-particle optics (28 atoms, 5×5×5 k-mesh, 189 empty bands): 18 min on 16 vCPUs (AMD EPYC)."]}}